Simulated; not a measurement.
{"formula": "FePdF6", "space_group": "R-3", "property": "band gap and magnetic moments under pressure", "method": {"name": "r²SCAN+U (U = 2.5 eV on Fe), from cells of slightly less and more volume with the shape and atoms relaxed, at 0 K", "program": "dft", "known_error": "In our tests of r²SCAN on nine mostly stiff crystals without moments, the gap's dE/d ln V was on average 1.0 eV from the measured one and its dE/dP 7 meV per GPa, though a soft crystal's error per GPa can be many times that, and those tests say nothing of a magnet's slopes."}, "notes": ["The remaining notes are on the crystal's structure and ground state.", "r²SCAN+U can choose the wrong magnetic order, or give one to a crystal that really has none."], "caution": "Some of these results are doubtful; see the notes after them.", "structure": {"cell": {"a": 5.029, "c": 13.822}, "sites": [["Fe", "3a", 0, 0, 0], ["Pd", "3b", 0, 0, 0.5], ["F", "18f", 0.0077, 0.3644, 0.7478]], "relaxed_in": "r²SCAN+U (U = 2.5 eV on Fe)", "starting_structure": "a calculated one, made by putting other elements into a structure from the Materials Project or the Crystallography Open Database and relaxing it with the learned potential PET-OMat"}, "values": {"gap_slope_with_pressure_meV_per_GPa": 1.2, "gap_slope_with_log_volume_eV": -0.04, "least_direct_gap_slope_with_log_volume_eV": 0.1, "log_moment_slope_with_log_volume": -0.03, "hydrostatic_bulk_modulus_GPa": 30.5}, "ground_state": {"method": "r²SCAN+U", "program": "dft", "energy_above_hull_meV_per_atom": 45, "band_gap_eV": 0.49, "magnetic_order": "ferrimagnetic", "kind_of_order_is_decided_in_this_method": false}, "notes_on_the_results": {"notes": ["With 2% less and more volume (steps of 0.02 in ln V), and the shape and atoms relaxed, in the same magnetic order, the pressure changes by +0.67 and −0.55 GPa, which is a bulk modulus of 30.5 GPa. Each 1% of volume changes a by 0.53% and c by −0.05%.", "The r²SCAN+U gap changes by −2 meV when squeezed and by −3 meV when stretched, so dE/d ln V is −0.04 eV and dE/dP is 1.2 meV per GPa. The two sides differ, so that slope is rough.", "The least direct gap changes by −4 meV when squeezed and by 0 meV when stretched, so its dE/d ln V is 0.10 eV and its dE/dP is −3.2 meV per GPa. The two sides differ, so that slope is rough.", "The integral of the spin density's size, which is 0.69 μB per atom, changes by +0.06% when squeezed and by −0.08% when stretched, so d ln m/d ln V is −0.03. The net moment doesn't change.", "A slope of under 1 eV in the volume is within the method's error, so even its sign is unsure.", "The remaining notes are on the crystal's structure and ground state.", "The magnetic order is undecided, since the states that were compared may fill their orbitals differently.", "A distortion to a lower symmetry strains the crystal by up to 2.6% and shifts atoms by up to 0.08 Å, which is averaged out in the structure that is given.", "The crystal has moments on Pd, which has no U, and in our tests on such compounds the gap in r²SCAN+U was typically a third of HSE06's."]}, "run_times": {"this_property": ["r²SCAN+U relaxation in a fixed cell, 11 runs (16 atoms, 200 k-points, spin-polarised): from 18 s (1 step) to 52 s (6 steps) on 16 vCPUs (AMD EPYC), summing to 6.4 min.", "r²SCAN+U single point, 3 runs (8 atoms, spin-polarised): from 8 s (432 k-points) to 10 s (448 k-points) on 16 vCPUs (AMD EPYC), summing to 27 s.", "r²SCAN+U single point with band energies, 3 runs (8 atoms, spin-polarised): from 10 s (432 k-points, bands at 160 k-points) to 28 s (392 k-points, bands at 159 k-points) on 16 vCPUs, summing to 62 s.", "Together these used 2.1 vCPU-hours."]}}